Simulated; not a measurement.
{"material": "amorphous SiO₂/largely crystalline HfO₂ with an oxide layer of Al, at 3.6×10¹⁴ cations/cm²", "family": "thinner and thicker dipole layers between amorphous silica and largely crystalline hafnia", "design": {"dopant": "Al", "codopant": null, "share": 50, "cations": 4}, "added_cations_1e14_per_cm2": {"Al": 3.63}, "method": "Learned potentials made this structure. NEP89 quenched the two films, and PET-MAD relaxed them, and then, with every mass set to 25 u, melted the middle of the stack at 5000 K, held it at 3200 K for 4.5 ps, cooled it to 1400 K in 9 ps and then to 100 K, and relaxed it. r²SCAN at 500 eV (PAW, Γ point, dipole correction) then relaxed it for up to 12 steps, towards 0.12 eV/Å. Atoms tagged 0 stayed where the potentials put them, and those tagged 2 moved as one body. The undoped stacks' and crystalline oxides' values were calculated beforehand in the DFT code, with the same PAW files. A threshold shift is the vacuum step of a blank, which is the same stack with a layer of HfO₂, less this stack's. The blank's layer has as many cations as this one. What HSE06 adds to the blank is taken from a blank with eight. No cell was tested for whether bonds still join the silica to the hafnia.", "check_against_measurements": "At this dose the method failed its check. With La, Al and Y, mean shifts from the blank were 0.165 V off, where predicting no shift gives 0.166, though the three came out in the measured order. From the stack with no layer, which wasn't the check's zero, they were 0.05 V off. The measured values were interpolated or scaled from other doses, and the other elements and quantities are unchecked at this one. Measured with Al alone, in other stacks: +40 mV for each 10¹⁴/cm² (Suarez-Segovia et al., IEEE Electron Device Letters), and +0.12 V for 0.56 nm of its oxide (Zheng et al., IEEE Transactions on Electron Devices, 2022).", "limits": "There is no silicon channel, gate metal or fixed charge, and the layer was put at the interface by hand. The potentials have no explicit long-range electrostatics. PET-MAD's energies favour large dipoles more than r²SCAN's do, so it probably exaggerates differences between layers. The slab's free faces can set its gap. The melt's height is fixed by an assumed volume for each oxide, which the added thickness mostly repeats.", "note": "This is one small glass. Its step scatters from glass to glass by 0.6 to 1.2 V, depending on the layer, so only the mean of many is a prediction. A state's shares are as the DFT code divides it among the atoms, and another division would give other shares.", "zero_of_the_shifts": "The blank only adds HfO₂ to HfO₂, which should shift nothing, yet its vacuum step lies 0.21 ± 0.05 V from that of the stack with no layer, for an unknown cause. So the zero of these shifts is unsure by about that much, and those from the blank were mostly more negative than the measured ones.", "threshold_shift_of_all_cells_V": {"mean": 0.254, "standard_error": 0.081, "cells": 128, "mean_from_the_stack_with_no_layer": 0.468}, "r2SCAN": {"vacuum_step_hafnia_less_silica_eV": -2.973, "slab_gap_eV": 3.001, "highest_filled_state_shares": {"O": 0.95, "Si": 0.03, "Hf": 0.0, "Al": 0.01}, "lowest_empty_state_shares": {"O": 0.4, "Si": 0.0, "Hf": 0.6, "Al": 0.0}, "threshold_shift_V": 1.592, "largest_force_left_eV_per_angstrom": 0.726, "dopants": {"Al": {"effective_coordination_number": 4.13, "oxygen_bond_angstrom": 1.784, "share_of_its_oxygens_on_Si": 0.47, "share_of_its_oxygens_on_Hf": 0.53}}, "Si_O_Si_bridges": 42, "oxygens_on_one_Si": 12, "O_O_bonds": 0}, "structure_from_the_learned_potentials": {"cell_angstrom": [10.5, 10.5, 28.0], "elements": "O O Si O O O O O O O Si O O O Si Si O O Si Si O O Si Si O O Si O Si Si O Si Si Si Si Si O Si Si O Si O Si O O O O O Si O O O O O O Si O O O O O O O Si O O Si O O O O O Hf O O Hf O O O O O Hf Hf Hf O Hf O O O O Hf O O O Hf O O Hf Hf O O O O O O O Hf O O O Hf Hf Hf O O O O O O O O Hf O O O Hf Hf Hf O Hf O Hf O O Hf O O O O Hf Hf Hf O O Al Al O O Al O O Al O O", "tags": "0101110100101101000010010111110001110000000001010000111101111101111110002112122122111122222122111122112112122111211221212211211212222112112212211111111111", "positions_angstrom": [[8.918, 8.432, 8.58], [1.994, 9.594, 13.166], [9.775, 1.052, 7.347], [6.634, 9.154, 9.788], [8.706, 9.695, 11.098], [5.893, 0.696, 11.393], [4.837, 8.443, 8.178], [9.932, 6.938, 12.953], [6.283, 1.078, 8.794], [0.777, 1.049, 6.759], [8.722, 6.23, 12.065], [5.702, 6.305, 5.75], [0.717, 0.353, 11.321], [5.567, 6.87, 12.846], [7.134, 6.383, 6.622], [0.674, 10.447, 12.887], [3.78, 4.45, 5.495], [2.109, 9.531, 5.634], [1.842, 8.138, 6.476], [5.511, 2.351, 8.148], [7.24, 9.056, 13.336], [2.535, 3.349, 7.449], [4.111, 5.93, 6.146], [8.838, 3.644, 10.703], [6.579, 3.515, 7.926], [9.872, 9.629, 13.351], [0.393, 1.453, 10.185], [4.007, 5.079, 11.965], [8.408, 9.974, 12.703], [8.14, 8.607, 10.037], [4.159, 5.885, 7.77], [8.142, 3.76, 7.648], [2.794, 3.078, 9.018], [9.972, 4.612, 15.576], [4.466, 6.602, 11.691], [0.819, 6.244, 13.316], [8.94, 2.442, 7.047], [2.239, 0.499, 6.332], [9.228, 8.556, 6.99], [8.087, 7.658, 6.22], [5.133, 6.892, 8.613], [8.111, 5.044, 6.623], [3.501, 2.99, 6.184], [4.367, 2.756, 9.217], [4.866, 2.257, 6.674], [10.109, 2.647, 10.911], [2.849, 6.98, 5.827], [2.273, 3.226, 12.499], [3.508, 9.333, 8.508], [3.264, 0.193, 7.614], [6.653, 6.576, 8.164], [2.259, 8.384, 8.045], [8.138, 7.213, 10.91], [4.958, 6.696, 10.184], [2.985, 0.19, 16.966], [2.89, 8.327, 13.43], [0.204, 7.961, 6.532], [2.432, 4.331, 9.98], [7.472, 3.124, 11.335], [7.729, 5.557, 13.12], [3.315, 7.698, 11.982], [0.793, 1.21, 13.888], [8.663, 4.085, 9.159], [5.728, 0.009, 9.977], [4.118, 10.036, 9.861], [9.438, 4.988, 11.364], [2.538, 4.512, 11.57], [1.813, 1.899, 9.537], [0.526, 4.862, 14.287], [9.102, 10.183, 6.737], [2.8, 1.732, 5.402], [9.939, 0.973, 8.966], [10.387, 8.084, 22.172], [8.659, 8.193, 18.743], [4.854, 2.853, 17.836], [6.887, 2.837, 22.174], [1.604, 2.736, 18.142], [1.64, 4.13, 22.546], [3.387, 1.361, 20.784], [6.221, 7.133, 15.244], [10.386, 9.336, 20.588], [3.387, 2.835, 22.172], [5.17, 2.81, 15.432], [10.37, 9.22, 18.429], [6.958, 2.494, 16.575], [8.376, 6.663, 17.417], [8.637, 1.691, 22.598], [3.387, 6.612, 20.786], [6.888, 6.611, 20.786], [8.636, 9.38, 22.546], [8.638, 5.499, 21.073], [8.146, 1.015, 13.017], [10.388, 6.614, 20.782], [1.636, 1.689, 22.596], [1.719, 6.682, 17.394], [1.64, 8.134, 18.736], [4.187, 8.718, 14.276], [10.411, 3.924, 18.546], [3.387, 8.086, 22.173], [5.137, 1.689, 22.598], [8.667, 0.209, 18.895], [1.894, 7.163, 14.158], [10.387, 1.363, 20.786], [5.35, 4.775, 15.141], [6.469, 7.622, 17.748], [5.138, 6.939, 22.598], [5.141, 6.299, 16.841], [6.886, 9.335, 20.59], [10.386, 4.086, 20.592], [9.932, 2.992, 15.691], [7.004, 9.451, 18.413], [8.663, 1.329, 16.896], [6.888, 8.084, 22.173], [1.621, 5.321, 18.974], [0.42, 5.012, 16.869], [5.133, 4.13, 22.547], [8.634, 4.131, 22.548], [5.016, 5.214, 18.919], [6.887, 1.362, 20.786], [5.162, 10.218, 18.897], [8.64, 6.939, 22.598], [5.137, 0.249, 21.073], [10.377, 7.604, 17.03], [0.024, 0.403, 17.024], [3.387, 4.085, 20.588], [3.358, 3.992, 18.457], [6.698, 3.628, 18.346], [1.636, 0.25, 21.071], [3.135, 2.666, 15.36], [5.137, 5.5, 21.074], [5.136, 9.38, 22.546], [8.636, 0.25, 21.073], [6.887, 4.084, 20.59], [1.493, 5.664, 11.998], [3.347, 9.408, 18.381], [1.635, 9.38, 22.544], [8.734, 2.816, 18.371], [8.923, 5.394, 18.875], [3.387, 9.334, 20.589], [10.387, 2.835, 22.174], [1.561, 2.883, 14.264], [1.636, 5.5, 21.074], [1.636, 6.939, 22.598], [6.87, 5.189, 17.254], [6.357, 5.767, 14.074], [1.607, 1.058, 17.537], [7.508, 10.271, 16.666], [5.79, 2.323, 13.738], [6.784, 1.866, 12.333], [8.779, 5.636, 15.648], [1.583, 0.081, 19.027], [5.843, 8.322, 13.953], [3.266, 5.254, 16.915], [3.636, 7.72, 17.236]]}, "structure_after_r2SCAN": {"cell_angstrom": [10.5, 10.5, 28.0], "elements": "O O Si O O O O O O O Si O O O Si Si O O Si Si O O Si Si O O Si O Si Si O Si Si Si Si Si O Si Si O Si O Si O O O O O Si O O O O O O Si O O O O O O O Si O O Si O O O O O Hf O O Hf O O O O O Hf Hf Hf O Hf O O O O Hf O O O Hf O O Hf Hf O O O O O O O Hf O O O Hf Hf Hf O O O O O O O O Hf O O O Hf Hf Hf O Hf O Hf O O Hf O O O O Hf Hf Hf O O Al Al O O Al O O Al O O", "tags": "0101110100101101000010010111110001110000000001010000111101111101111110002112122122111122222122111122112112122111211221212211211212222112112212211111111111", "positions_angstrom": [[8.918, 8.432, 8.58], [2.273, 10.109, 13.168], [9.775, 1.052, 7.347], [6.669, 9.232, 9.889], [8.917, 9.64, 11.052], [5.882, 0.805, 11.415], [4.837, 8.443, 8.178], [10.056, 7.229, 12.666], [6.283, 1.078, 8.794], [0.777, 1.049, 6.759], [8.809, 6.348, 12.026], [5.702, 6.305, 5.75], [0.767, 0.489, 11.325], [5.686, 6.972, 12.797], [7.134, 6.383, 6.622], [0.813, 10.749, 12.91], [3.78, 4.45, 5.495], [2.109, 9.531, 5.634], [1.842, 8.138, 6.476], [5.511, 2.351, 8.148], [7.472, 9.156, 13.254], [2.535, 3.349, 7.449], [4.111, 5.93, 6.146], [8.799, 3.722, 10.727], [6.579, 3.515, 7.926], [10.09, 9.813, 13.368], [0.358, 1.532, 10.171], [3.984, 5.298, 12.024], [8.641, 10.056, 12.618], [8.168, 8.627, 10.033], [4.159, 5.885, 7.77], [8.142, 3.76, 7.648], [2.794, 3.078, 9.018], [10.642, 5.484, 15.505], [4.543, 6.769, 11.669], [1.012, 6.687, 12.986], [8.94, 2.442, 7.047], [2.239, 0.499, 6.332], [9.228, 8.556, 6.99], [8.087, 7.658, 6.22], [5.133, 6.892, 8.613], [8.111, 5.044, 6.623], [3.501, 2.99, 6.184], [4.367, 2.756, 9.217], [4.866, 2.257, 6.674], [10.04, 2.69, 10.905], [2.849, 6.98, 5.827], [2.201, 3.533, 12.431], [3.508, 9.333, 8.508], [3.264, 0.193, 7.614], [6.653, 6.576, 8.164], [2.259, 8.384, 8.045], [8.08, 7.218, 10.869], [5.03, 6.685, 10.174], [4.221, 1.339, 16.884], [3.104, 8.757, 13.232], [0.204, 7.961, 6.532], [2.511, 4.416, 9.894], [7.44, 3.272, 11.452], [7.972, 5.78, 13.271], [3.566, 8.061, 11.832], [0.778, 1.574, 13.856], [8.663, 4.085, 9.159], [5.722, 0.067, 10.009], [4.127, 10.062, 9.856], [9.472, 5.052, 11.367], [2.56, 4.755, 11.449], [1.782, 1.962, 9.542], [0.916, 5.387, 14.055], [9.102, 10.183, 6.737], [2.8, 1.732, 5.402], [9.939, 0.973, 8.966], [11.265, 9.12, 22.051], [9.547, 9.19, 18.639], [5.507, 3.723, 17.89], [7.764, 3.873, 22.054], [2.422, 3.736, 18.152], [2.517, 5.166, 22.425], [4.264, 2.397, 20.664], [6.424, 7.394, 15.079], [11.263, 10.372, 20.468], [4.265, 3.871, 22.051], [5.477, 2.911, 15.655], [11.27, 10.257, 18.27], [7.565, 3.092, 16.684], [9.249, 7.622, 17.307], [9.515, 2.727, 22.478], [4.264, 7.648, 20.666], [7.766, 7.647, 20.665], [9.513, 10.416, 22.426], [9.515, 6.535, 20.953], [8.308, 1.094, 12.822], [11.266, 7.65, 20.662], [2.514, 2.725, 22.476], [2.538, 7.672, 17.294], [2.488, 9.169, 18.607], [4.406, 9.018, 14.131], [11.212, 4.888, 18.444], [4.265, 9.121, 22.053], [6.014, 2.725, 22.477], [9.519, 1.234, 18.785], [2.028, 7.639, 13.837], [11.264, 2.399, 20.665], [5.77, 4.77, 15.16], [7.372, 8.585, 17.501], [6.015, 7.975, 22.478], [5.914, 7.21, 16.975], [7.764, 10.371, 20.469], [11.264, 5.122, 20.471], [10.464, 3.84, 15.65], [7.912, 10.39, 18.286], [9.48, 2.25, 16.829], [7.766, 9.12, 22.052], [2.413, 6.357, 18.866], [1.214, 5.864, 16.701], [6.01, 5.166, 22.426], [9.511, 5.167, 22.428], [5.854, 6.158, 18.835], [7.765, 2.398, 20.666], [6.079, 11.18, 18.806], [9.517, 7.975, 22.478], [6.014, 1.285, 20.953], [11.236, 8.592, 16.919], [0.965, 1.439, 16.917], [4.264, 5.121, 20.468], [4.095, 4.968, 18.391], [7.437, 4.483, 18.207], [2.513, 1.286, 20.95], [3.052, 3.123, 15.535], [6.014, 6.536, 20.953], [6.014, 10.415, 22.426], [9.513, 1.286, 20.952], [7.764, 5.12, 20.47], [1.605, 6.051, 11.653], [4.246, 10.448, 18.303], [2.513, 10.416, 22.424], [9.51, 3.842, 18.252], [9.829, 6.434, 18.78], [4.265, 10.37, 20.468], [11.265, 3.871, 22.054], [1.569, 3.256, 14.228], [2.514, 6.536, 20.953], [2.513, 7.975, 22.478], [7.71, 6.044, 17.143], [6.49, 5.901, 14.06], [2.64, 2.173, 17.201], [8.533, 11.063, 16.539], [5.974, 2.199, 13.983], [6.83, 1.912, 12.398], [9.603, 6.665, 15.559], [2.558, 1.121, 18.819], [6.013, 8.498, 13.745], [4.042, 6.244, 16.851], [4.506, 8.714, 17.258]]}, "run_times": ["melt and quench of 2 cells with the learned potential PET-MAD, 64 runs (154 atoms): 1,910 to 7,190 s each on 4 vCPUs (AMD EPYC, Intel Xeon).", "r²SCAN relaxation, 128 runs (154 atoms): 103 to 840 s each on 16 vCPUs (AMD EPYC, Intel Xeon).", "HSE06 single point, 4 runs (154 atoms): 361 to 595 s each on 16 vCPUs (AMD EPYC)."]}